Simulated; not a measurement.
{"formula": "ZrO(SeO4)", "space_group": "C2/c", "property": "effective masses", "method": {"name": "r²SCAN without spin–orbit coupling or phonons, as the bare bands' conductivity masses, averaged over each edge's carriers at 300 K", "program": "The DFT code and BoltzTraP2 26.3.1", "known_error": "In our tests against HSE06 with spin–orbit coupling, r²SCAN's mean masses were 8% off for the electrons of 12 semiconductors and 13% off for the holes of nine, which were mostly too light."}, "notes": ["A carrier's mass is the harmonic mean over directions.", "The distance to the next band is the least at one k-point, among the states within 0.1 eV of the edge.", "Values are capped at 50 mₑ. A heavier mass is only rough, and the interpolation's noise can make it far too light.", "Coordinates of k are in the reciprocal axes of the conventional cell.", "The remaining notes are on the crystal's structure and ground state.", "The gap in r²SCAN is typically 20 to 30% too narrow, by our tests."], "caution": "Some of these results are doubtful; see the notes after them.", "values": {"electron_mass_mₑ": 0.87, "electron_masses_by_direction_mₑ": {"at 6° from the normal to the bc plane": 0.47, "along b": 1.1, "at 6° from c": 2.6}, "electron_density_of_states_mass_mₑ": 1.0, "effective_density_of_conduction_states_at_300_K_per_cm3": 2.7e+19, "conduction_bottom_at": "zone-boundary point k = (0, 1, 0)", "distance_to_the_next_conduction_band_eV": 1.06, "hole_mass_mₑ": 0.67, "hole_masses_by_direction_mₑ": {"along c": 0.23, "normal to the bc plane": "over 50", "along b": "over 50"}, "hole_density_of_states_mass_mₑ": 9.0, "effective_density_of_valence_states_at_300_K_per_cm3": 6.8e+20, "valence_top_at": "zone-boundary point k = (0.5, 0.5, 0)", "distance_to_the_next_valence_band_eV": 0.4}, "structure": {"cell": {"a": 7.976, "b": 7.741, "c": 7.705, "beta": 119.19}, "sites": [["Zr", "4a", 0, 0, 0], ["Se", "4e", 0, 0.3872, 0.25], ["O", "4e", 0, 0.9394, 0.25], ["O", "8f", -0.0093, 0.2697, 0.067], ["O", "8f", 0.1888, 0.5109, 0.3402]], "relaxed_in": "r²SCAN", "starting_structure": "a calculated one from the Alexandria database"}, "ground_state": {"method": "r²SCAN", "program": "dft", "energy_above_hull_meV_per_atom": 65, "magnetic_order": "none"}, "notes_on_the_results": {"notes": ["Holes, whose edge lies at the zone-boundary point k = (0.5, 0.5, 0): 0.23 mₑ along c, 360 normal to the bc plane and 1800 along b, with a harmonic mean of 0.67. Their density-of-states mass, with all bands and valleys, is 9.02 mₑ. At the edge's own wavevector, the next band lies 0.50 eV lower. Among the states within 0.1 eV of the edge, that vertical distance falls to about 0.40 eV.", "HSE06 puts the valence top at Γ, so the holes' masses may differ from these."]}, "run_times": {"this_property": ["r²SCAN single point with band energies, 5 runs (14 atoms, 45 k-points): from 9 s (bands at 70 k-points) to 32 s (bands at 290 k-points) on 16 vCPUs, summing to 91 s.", "r²SCAN single point with band energies (14 atoms, 45 k-points, bands at 1 k-point): 8 s on 4 vCPUs (Intel Xeon).", "BoltzTraP2, band interpolation and Boltzmann transport (14 atoms, 3 bands, 588 irreducible k-points): 7 s on 4 vCPUs (AMD EPYC).", "Together these used 25 vCPU-minutes."]}}